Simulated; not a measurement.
{"formula": "La3SnO3", "space_group": "C2/m", "property": "surface energy and work function", "of": {"face": "(0 0 1)", "terminations": ["O, with La at 0.36 Å beneath it as cut", "Sn, with La at 1.39 Å beneath it as cut"]}, "method": {"name": "r²SCAN on a slab", "program": "dft", "known_error": "In our r²SCAN tests on four faces of Fe and Ni, work functions were 0.25 to 1.0 eV too low, and Fe's mean surface energy matched measurement; other magnets' are untested."}, "notes": ["The slab was started in the crystal's magnetic order, and no other was tried at the face.", "The surface stress is rough: in our test on one face of a metal, it went from 0.8 to 1.9 N/m with the mesh and the thickness.", "The cut breaks 13.8 La–Sn (3.58 to 3.60 Å) and 6.9 La–O (2.34 to 2.78 Å) bonds per nm², for the two new faces together.", "The slab's two sides differ, so its energy and stress are their means, and any pair of numbers is in the order of the terminations.", "The slab is bare and stoichiometric. A learned potential (PET-OMat) chose its cut and starting positions, from which r²SCAN relaxed it, with its middle held. A reconstruction may have been missed, and no other thickness was tried.", "The values leave out spin–orbit coupling.", "The remaining notes are on the crystal's structure and ground state.", "Without a U, r²SCAN can turn an insulating oxide or halide with moments into a metal."], "caution": "Some of these results are doubtful; see the notes after them.", "values": {"mean_surface_energy_J_per_m2": 0.9, "work_function_eV": [2.15, 4.2], "mean_tensile_surface_stress_averaged_over_directions_N_per_m": 0.7, "outer_atoms_move_out_from_slab_middle_A": [{"O": -0.08}, {"Sn": -0.18}]}, "structure": {"cell": {"a": 14.473, "b": 4.007, "c": 12.635, "beta": 120.36}, "sites": [["La", "4i", 0.1264, 0, 0.3985], ["La", "4i", 0.1228, 0, 0.9389], ["La", "4i", 0.3444, 0, 0.2962], ["Sn", "4i", 0.3874, 0, 0.8309], ["O", "4i", 0.0628, 0, 0.6925], ["O", "4i", 0.3084, 0, 0.0939], ["O", "4i", 0.3336, 0, 0.4858]], "relaxed_in": "r²SCAN", "starting_structure": "a guess, made by putting other elements into another crystal's structure, and relaxing or resizing it with learned potentials", "slab": {"atoms": 14, "thickness_A": 10.9, "surface_cell": {"a": 4.01, "b": 7.51, "gamma": 105.5}}}, "ground_state": {"method": "r²SCAN", "program": "dft", "energy_above_hull_meV_per_atom": 0, "magnetic_order": "ferromagnetic", "kind_of_order_is_decided_in_this_method": false}, "notes_on_the_results": {"notes": ["The final run, on a finer mesh than the relaxation's, leaves forces of up to 0.10 eV/Å, so the moves are rough.", "Another cut of this face gives 0.96 J/m², as the mean of its two sides.", "The remaining notes are on the crystal's structure and ground state.", "The magnetic order is undecided, since a rougher run with opposed spins, which are slight within the atomic spheres, ended near or below parallel spins and wasn't followed up. DFT often gives a metal weak moments that the real one lacks, so this one's may not be real."]}, "run_times": {"this_property": ["The learned potential PET-OMat, first guess at the structure, which DFT may not use (14 atoms): 9 s on 4 vCPUs (AMD EPYC).", "The learned potential PET-OMat, screening and relaxations of candidate slabs, 3 runs (at most 96 atoms): from 42 s (1 face) to 5.8 min (16 faces) on 16 vCPUs, summing to 7.2 min.", "r²SCAN relaxation in a fixed cell, 5 runs (spin-polarised, cell with vacuum): from 78 s (28 atoms, 27 k-points, 5 steps) to 13 min (84 atoms, 9 k-points, 9 steps) on 16 vCPUs (AMD EPYC), summing to 30 min.", "r²SCAN single point, 8 runs: from 89 s (14 atoms, 660 k-points) to 3.5 min (14 atoms, 660 k-points, spin-polarised) on 16 vCPUs (AMD EPYC), summing to 19 min.", "r²SCAN single point with band energies (84 atoms, 20 k-points, bands at 14 k-points, cell with vacuum): 3.8 min on 16 vCPUs (AMD EPYC).", "Together these used 16 vCPU-hours.", "These runs were for 4 cuts of its faces together."]}}